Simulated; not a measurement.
{"formula": "Ga3AlP4", "space_group": "P-43m", "property": "point defect", "of": {"defect": "Ga on Al's site"}, "method": {"name": "DD-RSH-CAM supercell at one k-point, with the atoms relaxed from where r²SCAN left them after a search in PBEsol, and corrected for its size, with r²SCAN's changes of energy in a larger supercell of 96 atoms", "program": "VASP 6.6.1, with our DFT code for the band gap and the permittivities, and pydefect 0.10.1 for the correction", "known_error": "This sort of defect wasn't checked systematically, but donors' levels deeper than 0.1 eV were 0.4 eV from measured ones on average, and anion vacancies' 0.2 eV; those tests had no larger supercell and no relaxation in the hybrid."}, "notes": ["An electron that might trap itself beside it wasn't sought. Only the nearest neighbours are listed, so longer bonds may be left out.", "The remaining notes are on the crystal's structure and ground state.", "The gap in r²SCAN is typically 20 to 30% too narrow, by our tests."], "values": {"host_band_gap_eV": 2.38, "stable_charges": [0], "transition_levels": []}, "structure": {"cell": {"a": 5.46}, "sites": [["Ga", "3c", 0, 0.5, 0.5], ["Al", "1a", 0, 0, 0], ["P", "4e", 0.25, 0.25, 0.25]], "relaxed_in": "r²SCAN", "starting_structure": "an ordered model of a disordered alloy, made by putting other elements into a structure from the Materials Project or the Crystallography Open Database and relaxing it with the learned potential PET-OMat"}, "ground_state": {"method": "r²SCAN", "program": "our DFT code", "energy_above_hull_meV_per_atom": 3, "magnetic_order": "none"}, "notes_on_the_results": {"notes": ["Charges from +2 to −2 were calculated, in a supercell of 48 atoms whose images lie 9.5 Å apart. There, at one mean-value k-point, away from Γ, VASP relaxed 13 defect structures with PBEsol, and then, with r²SCAN, the best at each charge that the defect held. A relaxation stops, often at its first step in the second functional, once it is predicted to gain under 4 meV more in the first or 8 meV in the second, and that gain is counted. One that runs out of steps may have up to 50 meV left. The size correction (after Kumagai and Oba) uses a static permittivity of 10.9.", "VASP then relaxed the perfect cell and two of the defect's structures in DD-RSH-CAM, on the same lattice. The perfect cell's atoms moved by up to 0.01 Å, which gained 0.01 eV, and the defect's structures were given the same moves beforehand. The valence-band top is the perfect cell's highest level, moved by r²SCAN's step from its k-point to the true top, and the gap of 2.4 eV is DD-RSH-CAM's by our DFT code. DD-RSH-CAM's share of exact exchange falls from 100% at short range to 11% at long range, which is the inverse of the crystal's electronic permittivity, and is half way between at 0.4 Å.", "With r²SCAN, VASP also relaxed the states that are stable or nearly so in a larger supercell, of 96 atoms whose images lie 13.4 Å apart, and corrected them likewise. That changed their energies by 0.00 eV at 0. DD-RSH-CAM wasn't run in that cell, and its energies at those charges are given the same changes.", "The defect is neutral at every Fermi level, with no level found in the gap. No positive state was found to be stable in the gap. No negative state was found to be stable in the gap.", "Counting from the valence-band top, the study from r²SCAN's energies, in HSE06's gap of 2.3 eV, has no level in the gap.", "At a charge of 0, it has 4 P at 2.36 Å, where Al had 4 P at 2.35 Å.", "The defect's own relaxation in DD-RSH-CAM gained 0.01 eV at +2 and 0.00 eV at 0."]}, "run_times": {"this_property": ["Our DFT code, r²SCAN DFPT permittivity and Born charges with their ground state (8 atoms, 5×5×5 k-mesh, 5×5×5 k-mesh for the density and further k-points of its own for the field's response): 25 s on 4 vCPUs (AMD EPYC).", "Our DFT code, RPA@r²SCAN dielectric matrix at one q-point with its ground state (8 atoms, 4 k-points, 679 empty bands, 150 eV screening cutoff): 6 s on 16 vCPUs (AMD EPYC).", "Our DFT code, DD-RSH-CAM single point (8 atoms, 54 k-points): 14 s on 16 vCPUs (AMD EPYC).", "Our DFT code, DD-RSH-CAM's screened stand-in single point with band energies (8 atoms, 54 k-points, bands at 2 k-points): 16 s on 16 vCPUs (AMD EPYC).", "Our DFT code, r²SCAN single point (8 atoms, 54 k-points): 4 s on 4 vCPUs (AMD EPYC).", "Our DFT code, HSE06 single point with band energies (8 atoms, 54 k-points, bands at 2 k-points): 17 s on 16 vCPUs (AMD EPYC).", "Our DFT code, r²SCAN single point with band energies (8 atoms, 108 k-points, bands at 4 k-points): 5 s on 4 vCPUs (AMD EPYC).", "Our DFT code, r²SCAN DFPT Γ-point phonons, permittivity and Born charges with their ground state (8 atoms, 5×5×5 k-mesh, 5×5×5 k-mesh for the density and further k-points of its own for the field's response): 19 s on 16 vCPUs (AMD EPYC).", "pydefect, finite-size charge corrections, 14 runs: 2 to 3 s each on 4 vCPUs, summing to 29 s.", "Its runs, timed or not, include those on the perfect crystal, and the semilocal search for the defect's structures."]}}